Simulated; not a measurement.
{"series": "Wet etching by water, with 3 further water molecules: Si–Br, with H or SiH₃ on the centre", "what_changes": "the number of SiH₃ groups on the centre", "about": "These values are gathered from the members' own records, and the series may have further members that aren't given here. A pair of members is compared in the methods that have both. The methods disagree on it if two put it in opposite orders, each by more than any stated margin, and it's otherwise too close to tell if one is within that margin. Signs are counted likewise. A percentage is null where the mean size is within the margin. Agreement between methods doesn't show that they're right.", "quantities": [{"quantity": "the free-energy barrier at 25 °C, in kJ/mol, as the largest rise from the separate reactants, their complex or an intermediate", "methods_and_checks": ["Each cluster is a free molecule, whose name gives the bond that breaks after a dash, or as atoms 1 and 2 of its SMILES, and one step's rate isn't a film's etch rate. The functionals' values are def2-TZVPD single points by PySCF 2.15.1, in SMD water unless another continuum is named, on B3LYP-D4's structures, which a learned potential proposed, and with B3LYP-D4's vibrations. Any CCSD(T) is Psi4 1.11's DLPNO, with MP2's correction to the basis limit and ωB97M-V's solvation. The separate reactants are the cluster alone, and the etchant with its waters, each at 1 mol/L but for water, which is pure. Every method's barrier is along the path whose top is the lowest found by ωB97M-V, though it may start from a minimum beside that path, and every method's highest free energy is on that same path, which needn't be the lowest by the other methods. These calculations missed their check against measurements. ωB97M-V's barriers are 13 kJ/mol (17%) off on average for molecules in water, and order 49 of 53 clearly different pairs rightly, but its differences are about as far off as the measured ones are large. Against films' etch rates it's 27 kJ/mol (30%) off for Si, Ge and their compounds, and 44 (54%) too low for metals' oxides. It orders only 24 of 35 clear pairs of films rightly, and wrongly makes nitride faster than silica in dilute HF, and Ge slower than Si in H₂O₂."], "members": [{"member": "SiH₃–Br", "note": "Associative. Its record lists a doubt.", "ωB97M-V": 21.3, "PBE0-D3(BJ)": 19.8, "r²SCAN-D4": 20.6, "LC-ωPBE-D3(BJ)": 20.0, "CCSD(T)": 22.9, "ωB97M-V in C-PCM": 24.7}, {"member": "SiH₂(SiH₃)–Br", "note": "Associative. Its record lists a doubt.", "ωB97M-V": 24.5, "PBE0-D3(BJ)": 24.9, "r²SCAN-D4": 24.1, "LC-ωPBE-D3(BJ)": 24.5, "CCSD(T)": 26.9, "ωB97M-V in C-PCM": 28.2}, {"member": "SiH(SiH₃)₂–Br", "note": "Associative. Its record lists a doubt.", "ωB97M-V": 22.8, "PBE0-D3(BJ)": 23.3, "r²SCAN-D4": 22.9, "LC-ωPBE-D3(BJ)": 22.3, "ωB97M-V in C-PCM": 26.8}, {"member": "Si(SiH₃)₃–Br", "note": "Associative. Its record lists a doubt.", "ωB97M-V": 22.1, "PBE0-D3(BJ)": 26.8, "r²SCAN-D4": 25.9, "LC-ωPBE-D3(BJ)": 24.1, "CCSD(T)": 31.4, "ωB97M-V in C-PCM": 27.6}], "agreement": {"margin": 4.0, "all methods": {"on_each_member's_sign": {"agree": 4, "disagree": 0}, "on_each_pair's_order": {"agree": 0, "disagree": 0, "too_close_to_tell": 6}}, "PBE0-D3(BJ) against ωB97M-V": {"on_each_member's_sign": {"agree": 4, "disagree": 0}, "on_each_pair's_order": {"agree": 0, "disagree": 0, "too_close_to_tell": 6}, "mean_difference": 1.02, "mean_absolute_difference_as_percent_of_the_mean_size": 7.8, "mean_absolute_difference_in_changes_between_members_as_percent_of_their_mean_size": null}, "r²SCAN-D4 against ωB97M-V": {"on_each_member's_sign": {"agree": 4, "disagree": 0}, "on_each_pair's_order": {"agree": 0, "disagree": 0, "too_close_to_tell": 6}, "mean_difference": 0.7, "mean_absolute_difference_as_percent_of_the_mean_size": 5.5, "mean_absolute_difference_in_changes_between_members_as_percent_of_their_mean_size": null}, "LC-ωPBE-D3(BJ) against ωB97M-V": {"on_each_member's_sign": {"agree": 4, "disagree": 0}, "on_each_pair's_order": {"agree": 0, "disagree": 0, "too_close_to_tell": 6}, "mean_difference": 0.05, "mean_absolute_difference_as_percent_of_the_mean_size": 4.2, "mean_absolute_difference_in_changes_between_members_as_percent_of_their_mean_size": null}, "ωB97M-V in C-PCM against ωB97M-V": {"on_each_member's_sign": {"agree": 4, "disagree": 0}, "on_each_pair's_order": {"agree": 0, "disagree": 0, "too_close_to_tell": 6}, "mean_difference": 4.15, "mean_absolute_difference_as_percent_of_the_mean_size": 18.3, "mean_absolute_difference_in_changes_between_members_as_percent_of_their_mean_size": null}, "CCSD(T) against ωB97M-V": {"on_each_member's_sign": {"agree": 3, "disagree": 0}, "on_each_pair's_order": {"agree": 0, "disagree": 0, "too_close_to_tell": 3}, "mean_difference": 4.43, "mean_absolute_difference_as_percent_of_the_mean_size": 19.6, "mean_absolute_difference_in_changes_between_members_as_percent_of_their_mean_size": null}}}, {"quantity": "the path's highest free energy above the separate reactants at 25 °C, in kJ/mol", "methods_and_checks": ["Each cluster is a free molecule, whose name gives the bond that breaks after a dash, or as atoms 1 and 2 of its SMILES, and one step's rate isn't a film's etch rate. The functionals' values are def2-TZVPD single points by PySCF 2.15.1, in SMD water unless another continuum is named, on B3LYP-D4's structures, which a learned potential proposed, and with B3LYP-D4's vibrations. Any CCSD(T) is Psi4 1.11's DLPNO, with MP2's correction to the basis limit and ωB97M-V's solvation. The separate reactants are the cluster alone, and the etchant with its waters, each at 1 mol/L but for water, which is pure. Every method's barrier is along the path whose top is the lowest found by ωB97M-V, though it may start from a minimum beside that path, and every method's highest free energy is on that same path, which needn't be the lowest by the other methods. These calculations missed their check against measurements. ωB97M-V's barriers are 13 kJ/mol (17%) off on average for molecules in water, and order 49 of 53 clearly different pairs rightly, but its differences are about as far off as the measured ones are large. Against films' etch rates it's 27 kJ/mol (30%) off for Si, Ge and their compounds, and 44 (54%) too low for metals' oxides. It orders only 24 of 35 clear pairs of films rightly, and wrongly makes nitride faster than silica in dilute HF, and Ge slower than Si in H₂O₂."], "members": [{"member": "SiH₃–Br", "ωB97M-V": 21.3, "PBE0-D3(BJ)": 19.8, "r²SCAN-D4": 20.6, "LC-ωPBE-D3(BJ)": 20.0, "CCSD(T)": 22.9, "ωB97M-V in C-PCM": 24.7}, {"member": "SiH₂(SiH₃)–Br", "ωB97M-V": 24.5, "PBE0-D3(BJ)": 24.9, "r²SCAN-D4": 24.1, "LC-ωPBE-D3(BJ)": 24.5, "CCSD(T)": 26.9, "ωB97M-V in C-PCM": 28.2}, {"member": "SiH(SiH₃)₂–Br", "ωB97M-V": 22.8, "PBE0-D3(BJ)": 23.3, "r²SCAN-D4": 22.9, "LC-ωPBE-D3(BJ)": 22.3, "ωB97M-V in C-PCM": 26.8}, {"member": "Si(SiH₃)₃–Br", "ωB97M-V": 22.1, "PBE0-D3(BJ)": 26.8, "r²SCAN-D4": 25.9, "LC-ωPBE-D3(BJ)": 24.1, "CCSD(T)": 31.4, "ωB97M-V in C-PCM": 27.6}], "agreement": {"margin": 4.0, "all methods": {"on_each_member's_sign": {"agree": 4, "disagree": 0}, "on_each_pair's_order": {"agree": 0, "disagree": 0, "too_close_to_tell": 6}}, "PBE0-D3(BJ) against ωB97M-V": {"on_each_member's_sign": {"agree": 4, "disagree": 0}, "on_each_pair's_order": {"agree": 0, "disagree": 0, "too_close_to_tell": 6}, "mean_difference": 1.02, "mean_absolute_difference_as_percent_of_the_mean_size": 7.8, "mean_absolute_difference_in_changes_between_members_as_percent_of_their_mean_size": null}, "r²SCAN-D4 against ωB97M-V": {"on_each_member's_sign": {"agree": 4, "disagree": 0}, "on_each_pair's_order": {"agree": 0, "disagree": 0, "too_close_to_tell": 6}, "mean_difference": 0.7, "mean_absolute_difference_as_percent_of_the_mean_size": 5.5, "mean_absolute_difference_in_changes_between_members_as_percent_of_their_mean_size": null}, "LC-ωPBE-D3(BJ) against ωB97M-V": {"on_each_member's_sign": {"agree": 4, "disagree": 0}, "on_each_pair's_order": {"agree": 0, "disagree": 0, "too_close_to_tell": 6}, "mean_difference": 0.05, "mean_absolute_difference_as_percent_of_the_mean_size": 4.2, "mean_absolute_difference_in_changes_between_members_as_percent_of_their_mean_size": null}, "ωB97M-V in C-PCM against ωB97M-V": {"on_each_member's_sign": {"agree": 4, "disagree": 0}, "on_each_pair's_order": {"agree": 0, "disagree": 0, "too_close_to_tell": 6}, "mean_difference": 4.15, "mean_absolute_difference_as_percent_of_the_mean_size": 18.3, "mean_absolute_difference_in_changes_between_members_as_percent_of_their_mean_size": null}, "CCSD(T) against ωB97M-V": {"on_each_member's_sign": {"agree": 3, "disagree": 0}, "on_each_pair's_order": {"agree": 0, "disagree": 0, "too_close_to_tell": 3}, "mean_difference": 4.43, "mean_absolute_difference_as_percent_of_the_mean_size": 19.6, "mean_absolute_difference_in_changes_between_members_as_percent_of_their_mean_size": null}}}, {"quantity": "the free energy of the whole reaction with the neutral reagent, between separate molecules with no explicit water at 25 °C, in kJ/mol", "methods_and_checks": ["Each cluster is a free molecule, whose name gives the bond that breaks after a dash, or as atoms 1 and 2 of its SMILES, and one step's rate isn't a film's etch rate. The functionals' values are def2-TZVPD single points by PySCF 2.15.1, in SMD water unless another continuum is named, on B3LYP-D4's structures, which a learned potential proposed, and with B3LYP-D4's vibrations. Any CCSD(T) is Psi4 1.11's DLPNO, with MP2's correction to the basis limit and ωB97M-V's solvation. The separate reactants are the cluster alone, and the etchant with its waters, each at 1 mol/L but for water, which is pure.", "Against eight measured equilibria, ωB97M-V's net reactions are 28 kJ/mol (109%) too favourable for the four in which HF replaces a borate's OH, and 6 (47%) off on average for the rest."], "members": [{"member": "SiH₃–Br", "ωB97M-V": 4.6, "PBE0-D3(BJ)": 12.1, "r²SCAN-D4": 4.6, "LC-ωPBE-D3(BJ)": 7.1, "CCSD(T)": 6.7, "ωB97M-V in C-PCM": -2.0}, {"member": "SiH₂(SiH₃)–Br", "ωB97M-V": 11.7, "PBE0-D3(BJ)": 19.7, "r²SCAN-D4": 11.9, "LC-ωPBE-D3(BJ)": 14.2, "CCSD(T)": 14.3, "ωB97M-V in C-PCM": 5.1}, {"member": "SiH(SiH₃)₂–Br", "ωB97M-V": 19.3, "PBE0-D3(BJ)": 26.2, "r²SCAN-D4": 17.7, "LC-ωPBE-D3(BJ)": 21.7, "CCSD(T)": 22.3, "ωB97M-V in C-PCM": 12.8}, {"member": "Si(SiH₃)₃–Br", "ωB97M-V": 26.5, "PBE0-D3(BJ)": 33.8, "r²SCAN-D4": 24.9, "LC-ωPBE-D3(BJ)": 29.1, "CCSD(T)": 30.1, "ωB97M-V in C-PCM": 20.0}], "agreement": {"margin": 4.0, "all methods": {"on_each_member's_sign": {"agree": 3, "disagree": 0, "too_close_to_tell": 1}, "on_each_pair's_order": {"agree": 6, "disagree": 0}}, "PBE0-D3(BJ) against ωB97M-V": {"on_each_member's_sign": {"agree": 4, "disagree": 0}, "on_each_pair's_order": {"agree": 6, "disagree": 0}, "mean_difference": 7.42, "mean_absolute_difference_as_percent_of_the_mean_size": 47.8, "mean_absolute_difference_in_changes_between_members_as_percent_of_their_mean_size": 4.8}, "r²SCAN-D4 against ωB97M-V": {"on_each_member's_sign": {"agree": 4, "disagree": 0}, "on_each_pair's_order": {"agree": 6, "disagree": 0}, "mean_difference": -0.75, "mean_absolute_difference_as_percent_of_the_mean_size": 5.5, "mean_absolute_difference_in_changes_between_members_as_percent_of_their_mean_size": 9.5}, "LC-ωPBE-D3(BJ) against ωB97M-V": {"on_each_member's_sign": {"agree": 4, "disagree": 0}, "on_each_pair's_order": {"agree": 6, "disagree": 0}, "mean_difference": 2.5, "mean_absolute_difference_as_percent_of_the_mean_size": 16.1, "mean_absolute_difference_in_changes_between_members_as_percent_of_their_mean_size": 0.8}, "CCSD(T) against ωB97M-V": {"on_each_member's_sign": {"agree": 4, "disagree": 0}, "on_each_pair's_order": {"agree": 6, "disagree": 0}, "mean_difference": 2.83, "mean_absolute_difference_as_percent_of_the_mean_size": 18.2, "mean_absolute_difference_in_changes_between_members_as_percent_of_their_mean_size": 6.7}, "ωB97M-V in C-PCM against ωB97M-V": {"on_each_member's_sign": {"agree": 3, "disagree": 0, "too_close_to_tell": 1}, "on_each_pair's_order": {"agree": 6, "disagree": 0}, "mean_difference": -6.55, "mean_absolute_difference_as_percent_of_the_mean_size": 42.2, "mean_absolute_difference_in_changes_between_members_as_percent_of_their_mean_size": 0.5}}}]}